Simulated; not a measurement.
{"formula": "MnP2O7", "space_group": "P2_1", "property": "refractive index and optical absorption", "method": {"name": "r²SCAN+U by independent particles, moved to HSE06's gap, without excitons, local fields, phonons or spin–orbit coupling", "program": "dft", "known_error": "We have no test on magnets, and in our tests on 54 other crystals with direct gaps over 1.2 eV, it missed the refractive index measured below the gap by 3% on average."}, "notes": ["In a magnet one shift for all transitions is crude, and those within an ion's own shell, which colour many such crystals, are missing.", "The onsets share the error of HSE06's gap. In our tests on 44 magnetic insulators of 3d metals, HSE06 missed the measured gap, mostly an edge of absorption, by 0.7 eV on average, and was usually too wide.", "The remaining notes are on the crystal's structure and ground state.", "A real form can lie above another if it is made at high pressure or temperature. DFT can also misrank two forms, as r²SCAN puts rutile above anatase, and hcp Co above bcc.", "In our tests on oxides, the gap in r²SCAN with a U missed measured ones by 0.5 eV on average, and was about as often too wide as too narrow.", "r²SCAN+U can choose the wrong magnetic order, or give one to a crystal that really has none."], "caution": "The crystal's structure or ground state is in some doubt; see the notes after the results.", "structure": {"cell": {"a": 4.697, "b": 7.716, "c": 6.842, "beta": 106.19}, "sites": [["Mn", "2a", 0.2205, 0, 0.229], ["P", "2a", 0.2253, 0.7344, 0.6035], ["P", "2a", 0.391, 0.3186, 0.0066], ["O", "2a", 0.0521, 0.1889, 0.3341], ["O", "2a", 0.1306, 0.8382, 0.4092], ["O", "2a", 0.1516, 0.4548, 0.9574], ["O", "2a", 0.2794, 0.1342, 0.0156], ["O", "2a", 0.4082, 0.8158, 0.1341], ["O", "2a", 0.4142, 0.5746, 0.5943], ["O", "2a", 0.4173, 0.866, 0.7683]], "relaxed_in": "r²SCAN+U (U = 1.7 eV on Mn)", "starting_structure": "a calculated one from the Materials Project"}, "values": {"refractive_index_at_long_wavelengths": 1.91, "electronic_permittivity": 3.63, "refractive_index_at_589_nm": 1.99, "refractive_index_at_589_nm_by_polarisation": {"at 42° from c": 1.91, "along b": 2.01, "at 26° from a": 2.06}, "birefringence_at_long_wavelengths": 0.117, "birefringence_at_589_nm": 0.156, "abbe_number": 13, "onset_of_direct_absorption_at_1_per_μm_eV": 3.33, "onset_above_band_gap_eV": 0.07, "onset_of_direct_absorption_at_10_per_μm_eV": 3.52, "direct_absorption_at_589_nm_per_μm": 0, "efficiency_of_an_ideal_solar_cell_0.5_μm_thick_by_direct_absorption_percent": 2.0}, "ground_state": {"method": "r²SCAN+U", "program": "dft", "energy_above_hull_meV_per_atom": 10, "magnetic_order": "antiferromagnetic"}, "notes_on_the_results": {"notes": ["Every transition is moved up by 1.21 eV, which makes the least direct gap 3.31 eV, as in HSE06. The band gap in HSE06 is 3.26 eV, and without phonons nothing is absorbed between the two.", "The transition across r²SCAN+U's least direct gap is weak: its Kane energy 2|p|²/m is 0.04 eV, as a mean over polarisations. No transition at that point up to 3.0 eV higher has a mean Kane energy of 1 eV.", "Some polarisation reaches 1 per μm at 3.31 eV, and at 3.47 eV all of them do, a spread of 0.16 eV. The first polarisation lies at 35° from a and the last at 50° from c, 88° apart.", "Up to 10 eV, the mean ε₂, smoothed by 0.1 eV, has peaks of 4.0 at 5.0 eV and 0.98 at 9.2 eV.", "The remaining notes are on the crystal's structure and ground state.", "The crystal lies 10 meV per atom above another structure of this formula, one from the Materials Project in space group P-1."]}, "run_times": {"this_property": ["HSE06 single point with band energies (40 atoms, 20 k-points, bands at 8 k-points, spin-polarised): 1.9 min on 16 vCPUs (AMD EPYC).", "r²SCAN+U single point with independent-particle optics (40 atoms, 80 k-points, 40-point k-mesh for the optics, 262 bands, k·p interpolation between the k-points, spin-polarised): 2.5 min on 16 vCPUs (AMD EPYC).", "r²SCAN+U single point with independent-particle optics (40 atoms, 80 k-points, 1 k-point for the optics, 75 empty bands, spin-polarised): 72 s on 16 vCPUs (AMD EPYC).", "Together these used 90 vCPU-minutes."]}}